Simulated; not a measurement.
{"formula": "La5Cu3", "space_group": "P4/mmm", "property": "plasma frequency and Fermi velocity", "method": {"name": "r²SCAN", "program": "The DFT code and BoltzTraP2 26.3.1", "known_error": "In our tests on 28 metals, its plasma frequencies missed the measured ones by 13% in the median and were mostly too high, most of all in the magnets Fe and FeSn, at 1.7 and 2.6 times the measured."}, "notes": ["BoltzTraP2 interpolated the bands from 855 irreducible k-points. The sums over the Fermi surface are at 300 K, without spin–orbit coupling. The plasma frequency is Drude's, unscreened. All electrons are taken to have one mean free path λ, which isn't calculated. Correlations that make electrons heavier are left out.", "These are the figures of the magnetic order that is given, and can change much with that order.", "The remaining notes are on the crystal's structure and ground state.", "r²SCAN can give a metal moments that are too large, or that the real one lacks, and can choose the wrong order."], "values": {"plasma_frequency_eV": 3.32, "rms_fermi_velocity_1e5_m_per_s": 3.54, "resistivity_times_mean_free_path_1e-16_ohm_m2": 17.0, "lowest_plasma_frequency_eV": 0.9, "highest_plasma_frequency_eV": 4.02, "resistivity_times_mean_free_path_along_best_axis_1e-16_ohm_m2": 11.6, "resistivity_times_mean_free_path_along_worst_axis_1e-16_ohm_m2": 200}, "structure": {"cell": {"a": 3.699, "c": 16.224}, "sites": [["La", "1a", 0, 0, 0], ["La", "2g", 0, 0, 0.2176], ["La", "2h", 0.5, 0.5, 0.3927], ["Cu", "1b", 0, 0, 0.5], ["Cu", "2h", 0.5, 0.5, 0.1137]], "relaxed_in": "r²SCAN", "starting_structure": "a calculated one from the Alexandria database"}, "ground_state": {"method": "r²SCAN", "program": "dft", "energy_above_hull_meV_per_atom": 40, "magnetic_order": "antiferromagnetic"}, "notes_on_the_results": {"notes": ["The plasma frequency is 4.02 eV in the ab plane and 0.90 along c, with a root mean square of 3.32. On their own k-mesh, these sums have 0.94 states per eV and atom at the Fermi level.", "The resistivity times λ is 11.6 × 10⁻¹⁶ Ω m² in the ab plane and 200 along c, with a harmonic mean of 17.0."]}, "run_times": {"this_property": ["r²SCAN single point with band energies, 11 runs (16 atoms, 196 k-points, spin-polarised): from 31 s (bands at 30 k-points) to 3.1 min (bands at 320 k-points) on 16 vCPUs (AMD EPYC), summing to 20 min.", "BoltzTraP2, band interpolation and Boltzmann transport, 5 runs (16 atoms): from 3 s (28 bands, 30 irreducible k-points) to 10 s (30 bands, 855 irreducible k-points) on 4 vCPUs (AMD EPYC), summing to 30 s.", "Together these used 5.3 vCPU-hours."]}}